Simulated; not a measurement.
{"formula": "VIr", "space_group": "Cmmm", "property": "relaxed structure and ground state", "method": {"name": "HSEsol", "program": "dft", "in_general": "The crystal is relaxed with density functional theory in a plane-wave PAW code, using HSEsol, a hybrid of PBEsol with a quarter of exact exchange at short range, with spin. DFT starts from a learned potential's guess (PET-MAD or PET-OMat) where that lies near the starting structure, and from the starting structure too where the guess goes far. A few collinear magnetic orders are tried wherever a moment survives, and the relaxation keeps the starting symmetry unless such an order lowers it. All this is at 0 K, for perfectly ordered crystals, without zero-point energy, spin–orbit coupling, a Hubbard U or long-range dispersion forces. Here r²SCAN relaxes each crystal first and searches its magnetic orders. HSEsol then relaxes it again on a coarser k-mesh, and its energy is corrected to the usual mesh by the change that r²SCAN shows between the two. In HSE06, where we tested it, that leaves an error of about 2 meV per atom in an insulator, and up to 20 in a metal. Where both functionals give a crystal no moments and a gap of over 0.15 eV, and r²SCAN shows that the coarser mesh displaces its structure, that is corrected in the same way.", "caveats": ["In a magnetic alloy or element, HSEsol has several states of the d orbitals, and one of lower symmetry may lie below this one. In our tests in HSE06 one did in four of eight such metals, by 0.04 to 0.21 eV per atom.", "HSEsol keeps HSE06's screening length, which HSE06's authors chose partly by its agreement with 13 solids' measured band gaps."]}, "notes": ["In a magnetic alloy or element, HSEsol has several states of the d orbitals, and one of lower symmetry may lie below this one. In our tests in HSE06 one did in four of eight such metals, by 0.04 to 0.21 eV per atom.", "HSEsol began from r²SCAN's result, and ran on a coarser k-mesh. Its energy is corrected to the usual mesh by the change that r²SCAN shows between the two, which in a metal leaves it uncertain by 5 to 20 meV per atom."], "values": {"volume_Å3_per_atom": 13.27, "density_g_per_cm3": 15.21, "formation_energy_eV_per_atom": -0.737, "band_gap_eV": 0.0, "magnetic_order": "antiferromagnetic", "net_spin_moment_μB_per_formula_unit": 0.0, "largest_atomic_spin_moment_μB": 0.71}, "structure": {"cell": {"a": 5.675, "b": 6.682, "c": 2.8}, "sites": [["V", "4g", 0.205, 0, 0], ["Ir", "4j", 0, 0.2828, 0.5]], "relaxed_in": "HSEsol", "starting_structure": "a measured one from the Crystallography Open Database", "before_relaxation": {"space_group": "Cmmm", "cell": {"a": 5.791, "b": 6.756, "c": 2.796}, "sites": [["V", "4g", 0.22, 0, 0], ["Ir", "4j", 0, 0.28, 0.5]]}}, "measured": ["Measured at an unlisted temperature: a = 5.791 Å, b = 6.756 Å and c = 2.796 Å (Giessen and Grant, Acta Crystallographica 18, 1080, 1965; COD 2310206). The relaxed volume is 2.9% smaller. In the measured cell, the relaxed fractional coordinates put every atom within 0.09 Å of its measured place."], "notes_on_the_results": {"notes": ["Relaxed VIr: space group Cmmm, 4 atoms in the primitive cell, 13.27 Å³ per atom, 15.21 g/cm³", "Neighbours: V has 3 V (1 at 2.33 and 2 at 2.80 Å) and 8 Ir at 2.62 Å. Ir has 8 V at 2.62 Å and 5 Ir (2 at 2.80, 2 at 2.87 and 1 at 2.90 Å).", "Formation energy: −0.737 eV per atom, from bcc V (space group Im-3m, ferromagnetic in the lowest state that our search found in HSEsol, unlike the real metal) and fcc Ir (space group Fm-3m).", "Magnetism: undecided, since the lowest states are too close to rank with confidence. The results here are for one of them, which is antiferromagnetic, with no net moment. That doubt is from r²SCAN's search. Spins are opposed in all of the V–V pairs at 2.33 Å and in none at 2.80 Å. The spins form (110) layers 1.8 to 2.6 Å apart, two up and two down. The moments within atomic spheres, whose radii are about 0.4 of each atom's shortest bond and so grow with it, are V ±0.71 μB. This order is the lowest that a search in r²SCAN found from 13 collinear starts. In r²SCAN itself, the best order with opposed spins lies 1.2 meV per V below parallel spins.", "r²SCAN had relaxed the crystal to 13.59 Å³ per atom.", "Band gap (HSEsol): none, so it is a metal."]}, "run_times": {"this_calculation": ["r²SCAN single point, 19 runs: from 4 s (4 atoms, 576 k-points, light settings) to 30 s (8 atoms, 288 k-points, spin-polarised, light settings) on 4 vCPUs (AMD EPYC), summing to 4.7 min.", "r²SCAN single point, 3 runs (8 atoms, spin-polarised): from 13 s (792 k-points) to 34 s (2,016 k-points) on 16 vCPUs (AMD EPYC), summing to 63 s.", "r²SCAN relaxation (4 atoms, 686 k-points, 7 steps): 11 s on 4 vCPUs (AMD EPYC).", "r²SCAN relaxation, 4 runs: from 11 s (4 atoms, 4,056 k-points, 6 steps) to 1.8 min (8 atoms, 2,016 k-points, spin-polarised, 7 steps) on 16 vCPUs, summing to 3.2 min.", "HSEsol single point, 2 runs: 29 s (4 atoms, 432 k-points) and 29 min (8 atoms, 216 k-points, spin-polarised) on 16 vCPUs.", "HSEsol relaxation, 2 runs: 3.5 min (4 atoms, 432 k-points, 7 steps) and 20 min (8 atoms, 216 k-points, spin-polarised, 6 steps) on 16 vCPUs (AMD EPYC).", "Together these used 16 vCPU-hours."]}}